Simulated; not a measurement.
{"formula": "V4GeC2S", "space_group": "P-6m2", "property": "orbital make-up of the electronic states", "method": {"name": "r²SCAN, with Löwdin's projections of the states", "program": "our DFT code", "known_error": "In our tests on 61 crystals, our DFT code and VASP agreed within 0.05 eV on a centre and 1 point on a share nine times in ten, but another choice of orbitals often changes a share by 10 to 60% of itself, and typically moves a centre by 0.1 eV, or by 0.3 for an early metal's d and 0.7 for a metal's p."}, "notes": ["Our DFT code projects the states on free atoms' orbitals, made orthogonal by Löwdin's method, and our own script averages over energy, so counts and shares are approximate.", "A shell's centre is the mean energy of the middle 80% of its filled states, over all its element's atoms, and its marks are the means around their 10% and 90% points. Its count includes its share of the bonds, so a formally empty shell has one too.", "Energies are from the Fermi level, and states are counted down to −17 eV. A shell may have gaps between its marks, so its centre is a mean and needn't be a level. Weight in a distant band can pull a mark far out, and the centre too.", "Densities of states are of both spins, and are converged to about 5%, except beside narrow peaks and in dips. Those at the Fermi level are averaged over about 0.1 eV, so beside a steep edge they take in its tail.", "The rest of the states lies in shells that aren't named, such as most elements' outer s, or in no orbital, as between the atoms. Most metals' empty p shells aren't projected on, so their neighbours' counts and shares take in part of that weight."], "structure": {"cell": {"a": 3.061, "c": 11.308}, "sites": [["V", "2g", 0, 0, 0.3551], ["V", "2h", "1/3", "2/3", 0.1719], ["Ge", "1a", 0, 0, 0], ["C", "2i", "2/3", "1/3", 0.2604], ["S", "1d", "1/3", "2/3", 0.5]], "relaxed_in": "r²SCAN", "starting_structure": "a calculated one from the Open Quantum Materials Database"}, "values": {"filled_shells": {"V 3d": {"electrons_per_atom": 3.9, "centre_eV": -3.04, "lower_mark_eV": -7.4, "upper_mark_eV": -0.4}, "Ge 4s": {"electrons_per_atom": 1.5, "centre_eV": -9.07, "lower_mark_eV": -11.4, "upper_mark_eV": -4.9}, "Ge 4p": {"electrons_per_atom": 2.9, "centre_eV": -3.68, "lower_mark_eV": -8.1, "upper_mark_eV": -1.4}, "C 2p": {"electrons_per_atom": 3.3, "centre_eV": -4.73, "lower_mark_eV": -6.4, "upper_mark_eV": -3.5}, "S 3p": {"electrons_per_atom": 4.5, "centre_eV": -5.92, "lower_mark_eV": -8.0, "upper_mark_eV": -3.2}}, "states_at_the_fermi_level_per_eV_per_atom": 0.67, "mean_states_per_eV_per_atom_in_ranges_from_the_fermi_level": {"−1.5 to 0 eV": 0.42, "−0.3 to 0 eV": 0.56, "0 to 0.3 eV": 0.68, "0 to 1.5 eV": 1.07}, "shares_at_the_fermi_level_percent": {"V 3d": 87, "Ge 4p": 5, "C 2p": 3, "S 3p": 2, "Ge 4s": 1, "the rest": 2}, "states_at_the_fermi_level_per_eV_per_atom_of_its_element": {"V 3d": 1.16, "Ge 4s": 0.038, "Ge 4p": 0.26, "C 2p": 0.078, "S 3p": 0.098}}, "ground_state": {"method": "r²SCAN", "program": "our DFT code", "energy_above_hull_meV_per_atom": 70, "magnetic_order": "none"}, "notes_on_the_results": {"notes": ["Within 1.5 eV of the Fermi level the density of states, per eV and atom and averaged over about 0.1 eV, is highest (1.58) at +1.15 eV. It stays above half of that from +0.53 to +1.43 eV. Within 1.5 eV of the Fermi level it is lowest (0.24) at −1.30 eV."]}, "run_times": {"this_property": ["Our DFT code, r²SCAN single point with density of states (8 atoms, 676 k-points, 3,750-point k-mesh for the density of states): 45 s on 4 vCPUs (AMD EPYC)."]}}